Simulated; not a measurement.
{"formula": "RuSbPo", "space_group": "P2_1/c", "property": "electric field gradients and quadrupole couplings", "method": {"name": "r²SCAN", "program": "dft", "known_error": "In our tests on 74 crystals, 83 quadrupole couplings of various elements lay typically 10% from the measured ones, and within 25% four times in five, though small ones can be far off."}, "notes": ["The gradients are for atoms at rest. Vzz is the tensor's principal value of largest size. A coupling is the size of eQVzz/h, for the isotope's tabulated quadrupole moment Q (Stone, IAEA, INDC(NDS)-0833, 2021).", "Spin–orbit coupling is left out, which can move the gradients at and beside Sb and Po. In our tests it moved some heavy elements' by next to nothing, and Bi's in Bi₂Se₃ by over half.", "We haven't compared a gradient at Po with measurement, so the known error doesn't cover it.", "The remaining notes are on the crystal's structure and ground state.", "Nearly all the compounds of Po from which the hull is built are copies of like elements' compounds, so a missing competing phase is likelier than usual.", "Without spin–orbit coupling, the gap in r²SCAN of a compound of Pb, Bi or Po can be far wider than the real one, as it is in PbTe and Bi₂Te₃."], "caution": "Some of these results are doubtful; see the notes after them.", "values": {"sites": {"Ru": {"Vzz_1e21_V_per_m2": -6.15, "asymmetry": 0.37, "isotope": "101Ru", "quadrupole_coupling_size_MHz": 68.4, "highest_NQR_line_MHz": 20.0}, "Sb": {"Vzz_1e21_V_per_m2": 29.9, "asymmetry": 0.34, "Vzz_axis": "at 82° to its shortest bond (to Ru)", "isotope": "121Sb", "quadrupole_coupling_size_MHz": 393, "highest_NQR_line_MHz": 115}, "Po": {"Vzz_1e21_V_per_m2": -32.9, "asymmetry": 0.95}}}, "structure": {"cell": {"a": 6.796, "b": 6.696, "c": 6.86, "beta": 114.81}, "sites": [["Ru", "4e", 0.2323, 0.008, 0.2093], ["Sb", "4e", 0.363, 0.1426, 0.6143], ["Po", "4e", 0.1547, 0.6349, 0.3179]], "relaxed_in": "r²SCAN", "starting_structure": "a guess, made by putting other elements into another crystal's structure, with its cell estimated from like compounds, by learned potentials and a fit to DFT's volumes"}, "ground_state": {"method": "r²SCAN", "program": "dft", "energy_above_hull_meV_per_atom": 16, "magnetic_order": "none"}, "notes_on_the_results": {"notes": ["By Löwdin's projections, Sb's p orbital along the axis of Vzz holds 0.92 electrons, and the two across it 1.16 each on average. These counts move charge from anions to cations, so they compare only between sites with like neighbours, and to about 0.03 electron. In our tests such counts followed large changes of a gradient, but not always those of about 10%.", "Where the asymmetry is near 1, Vzz's sign and axis say little."]}, "run_times": {"this_property": ["r²SCAN single point with electric field gradients (12 atoms, 150 k-points): 49 s on 4 vCPUs (Intel Xeon).", "r²SCAN single point (12 atoms, 150 k-points): 78 s on 4 vCPUs (Intel Xeon).", "Together these used 8.5 vCPU-minutes."]}}